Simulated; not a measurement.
{"formula": "BaFeSi4O10", "space_group": "P4/ncc", "property": "the elastic constants, and the bulk, shear and Young's moduli", "method": {"name": "small strains, starting from the crystal as relaxed in rev-vdW-DF2", "program": "VASP 6.6.1", "run_in": "rev-vdW-DF2", "as_run": ["VASP strained the relaxed crystal, in rev-vdW-DF2."], "in_general": "The cell is strained slightly along each independent direction, its atoms are relaxed, and the elastic constants are read from the stresses, in the ground state's own method and magnetic order. The moduli are Hill's means for a dense polycrystal at 0 K. They say how a perfect crystal gives at first, and nothing of when it yields or breaks. Our DFT code, VASP or ABINIT gives the forces and stresses, and our own scripts fit the constants to them. Outside our DFT code they also relax the atoms, and they correct VASP's stress for its cutoff."}, "notes": ["VASP strained the relaxed crystal, in rev-vdW-DF2."], "caution": "Some of these results are doubtful; see the notes after them.", "structure": {"origin_choice": 2, "cell": {"a": 7.553, "c": 16.238}, "sites": [["Ba", "4b", 0.75, 0.25, 0], ["Fe", "4c", 0.25, 0.25, 0.0904], ["Si", "16g", 0.0157, 0.0663, 0.346], ["O", "8f", 0.5303, 0.4697, 0.25], ["O", "16g", 0.001, 0.2194, 0.8643], ["O", "16g", 0.024, 0.1173, 0.0895]], "relaxed_in": "rev-vdW-DF2", "starting_structure": "a measured one from the Crystallography Open Database"}, "values": {"bulk_modulus_in_GPa": null, "shear_modulus_in_GPa": null, "Young's_modulus_in_GPa": null}, "notes_on_the_results": {"notes": ["Stiffness: a strain of about 1% moves atoms by up to 0.19 Å, too far for the stresses to be taken as linear in it, so there are no reliable elastic constants. The crystal is very soft along that motion, or unstable. Atoms of the site O1 move furthest, one of them roughly along [110], under the strain ε₃ = −1%, ε₆ = +1.5% (x along a and y in the plane of a and b).", "A linear fit to the stresses all the same gives, in GPa, C₁₁ = 145, C₁₂ = 94.4, C₁₃ = 42.8, C₃₃ = 76.1, C₄₄ = 19.2, C₆₆ = 40.6 (atoms relaxed under strains of about 1%, x along a and y in the plane of a and b). Hill's mean of those gives a bulk modulus of 73.3 GPa and a shear modulus of 26.5 GPa. These numbers may be far off, and don't count as results."]}, "run_times": {"this_calculation": ["The learned potential PET-OMat, finite-difference Hessian to precondition DFT's relaxation, 5 runs (64 atoms): 18 to 28 s each on 4 vCPUs (Intel Xeon), summing to 1.8 min.", "VASP, rev-vdW-DF2 relaxation in a fixed cell for the elastic constants, 5 runs (64 atoms, 32 k-points, spin-polarised): from 29 min (2 steps) to 8.1 h (18 steps) on 32 vCPUs (AMD EPYC), summing to 19 h.", "Together these used 597 vCPU-hours."]}}